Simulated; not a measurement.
{"material": "amorphous Si₆₁Sr₃₉ oxide", "family": "silicate glasses and oxynitrides", "design": {"base": "Si", "second": "Sr", "second_percent": 39, "third": null, "third_percent": 0, "fourth": null, "fourth_percent": 0, "nitrogen": 0}, "nominal_atomic_percent": {"O": 61.69, "Si": 23.37, "Sr": 14.94}, "method": "One cell of this glass, which learned potentials quenched from the melt and DFT then relaxed. One cell's values scatter about the glass's. Springs kept the hot anions from pairing. So fast a quench leaves more disorder than a real glass has, and the composition may really crystallise or unmix. VASP then calculated the cells in r²SCAN+rVV10 at one k-point, without spin. A learned potential proposes how the ions follow a strain or a field, and directions in which it slides are pinned. That can leave one cell's modulus a fifth too high. The moduli are Voigt's averages, an upper bound. Neighbours are counted within 1.32 times the cation's usual distance to its three nearest anions, and their means are over the cations. The mean bond length averages each kind of bond's median. The formation energy is from the elements' crystals and molecules, with no correction. The electrons' responses are plain r²SCAN's. The spectrum is of independent electrons on a finer mesh, with the empty bands raised by HSE06's shift. Tauc's line is fitted where α is 30,000 to 200,000 per cm, and no gap is given where it ends well below the cells' lowest transitions. The index is at 633 nm, from ε∞ in a finite field, with that spectrum's dispersion.", "check_against_measurements": {"summary": "Against measurements on dense films and bulk glasses of oxides and oxynitrides, this method's mean error, and its root-mean-square error in a change, were: density 1% low and 5% (45 cases); Young's modulus 18% low and 21% (29 cases); index 1% high and 3% (34 cases); dielectric constant κ 3% low and 37% (76 cases); Tauc gap 13% low and 23% (31 cases, and 1 with no value). Over amorphous materials of all sorts, they were 1% high and 2% for 50 bond lengths, and 1% high and 13% for 53 coordination numbers. No formation energy or thermal conductivity was compared.", "properties": {"density": {"bar": "met", "least_change_taken_as_resolved": "12%"}, "Young's modulus": {"bar": "missed, with an error in a change of 21% (23% among films), against a bar of 11% and 64% for predicting no change", "least_change_taken_as_resolved": "26%"}, "refractive index": {"bar": "missed, with an error in a change of 4.1% among films, against a bar of 3.5% and 19% for predicting no change", "least_change_taken_as_resolved": "7%"}, "dielectric constant κ": {"bar": "missed, with an error in a change of 37% (45% among films), against a bar of 15% and 90% for predicting no change", "least_change_taken_as_resolved": "57%"}, "Tauc gap": {"bar": "missed, with an error in a change of 23%, against a bar of 9% and 39% for predicting no change", "least_change_taken_as_resolved": "26%"}, "mean bond length": {"bar": "missed, with an error in a change of 2.7% among films, against a bar of 2% and 22% for predicting no change", "least_change_taken_as_resolved": "4%"}, "mean coordination number": {"bar": "missed, with an error in a change of 13% (15% among films), against a bar of 10% and 69% for predicting no change", "least_change_taken_as_resolved": "17%"}}}, "atoms_in_the_cell": {"O": 63, "Si": 24, "Sr": 15}, "density_g_per_cm3": 3.363, "youngs_modulus_gpa": 62.383, "mean_coordination": 5.103, "mean_bond_length_angstrom": 2.133, "formation_energy_ev_per_atom": -3.132, "static_dielectric_constant": 7.656, "refractive_index": 1.614, "tauc_gap_ev": 6.111, "bulk_modulus_gpa": 51.9, "shear_modulus_gpa": 23.999, "electronic_dielectric_constant": 2.565, "hse06_gap_between_levels_at_gamma_ev": 5.081, "failures": [], "structure_from_the_learned_potential": {"cubic_cell_side_angstrom": 11.439, "positions_angstrom": {"O": [[5.818, 4.893, 1.308], [7.522, 10.893, 10.139], [3.246, 3.028, 5.948], [0.086, 7.295, 7.175], [5.083, 7.017, 11.383], [7.219, 11.094, 5.776], [10.592, 5.765, 2.224], [8.027, 6.635, 0.764], [8.292, 3.61, 11.402], [8.8, 10.158, 4.001], [5.473, 2.35, 0.952], [5.61, 3.567, 8.946], [3.497, 5.88, 1.613], [2.951, 4.216, 8.329], [6.799, 3.49, 3.206], [7.024, 8.616, 5.384], [11.001, 0.115, 11.329], [7.488, 2.302, 5.637], [8.759, 5.164, 8.017], [6.989, 0.255, 1.486], [1.104, 6.636, 0.617], [4.577, 7.601, 5.597], [8.847, 1.824, 3.556], [6.825, 6.197, 6.339], [10.022, 9.7, 7.328], [9.505, 0.745, 6.531], [4.83, 6.066, 8.726], [0.522, 11.127, 6.407], [2.467, 0.77, 7.723], [6.126, 6.568, 3.81], [9.113, 7.955, 2.753], [0.224, 3.58, 3.837], [10.337, 7.737, 0.354], [10.875, 0.42, 8.713], [8.913, 7.502, 6.906], [0.68, 3.652, 6.978], [1.332, 1.785, 2.213], [1.303, 1.694, 10.042], [10.562, 5.073, 11.066], [10.579, 2.998, 1.349], [10.541, 8.403, 4.989], [8.272, 9.376, 0.729], [3.981, 4.633, 10.782], [5.624, 9.541, 0.064], [4.157, 3.415, 2.877], [7.197, 1.04, 7.942], [4.217, 11.43, 2.382], [6.142, 10.095, 3.455], [7.322, 8.304, 9.891], [2.925, 10.896, 5.347], [4.801, 10.566, 8.353], [2.436, 9.608, 7.69], [11.031, 9.79, 2.645], [9.204, 5.279, 5.372], [1.488, 4.299, 1.632], [3.689, 8.566, 9.83], [3.899, 1.653, 9.782], [6.07, 1.165, 3.788], [10.371, 2.573, 10.194], [3.259, 8.774, 1.031], [2.291, 5.47, 6.072], [2.533, 10.84, 9.959], [1.864, 6.587, 3.273]], "Si": [[7.182, 9.552, 10.912], [9.86, 3.56, 11.428], [7.853, 0.968, 6.53], [6.116, 7.227, 5.256], [3.501, 9.929, 8.967], [4.394, 4.591, 9.118], [2.264, 4.004, 6.786], [7.292, 9.983, 4.579], [9.98, 9.074, 3.588], [11.183, 1.145, 10.147], [7.356, 2.143, 3.965], [5.554, 3.437, 2.082], [8.852, 7.923, 1.104], [5.816, 0.083, 2.522], [8.422, 5.932, 6.642], [2.127, 10.925, 6.709], [4.601, 5.601, 0.503], [10.935, 6.242, 0.763], [0.49, 3.145, 2.325], [10.335, 8.218, 6.645], [1.904, 5.883, 1.844], [10.606, 11.212, 7.284], [4.385, 8.509, 11.372], [2.565, 0.94, 9.363]], "Sr": [[3.759, 9.197, 3.475], [3.105, 2.379, 0.594], [3.006, 1.538, 3.982], [6.729, 1.706, 10.483], [8.132, 5.511, 2.872], [4.877, 1.787, 7.471], [3.156, 7.171, 7.495], [9.373, 0.263, 1.747], [0.903, 9.522, 0.57], [0.158, 5.933, 4.732], [7.22, 5.875, 9.959], [3.925, 5.352, 4.261], [7.084, 9.718, 8.002], [11.091, 5.144, 8.573], [10.185, 2.933, 5.477]]}}, "structure_relaxed_by_dft": {"cubic_cell_side_angstrom": 11.395, "positions_angstrom": {"O": [[5.813, 4.864, 1.254], [7.544, 10.86, 10.119], [3.272, 3.034, 5.885], [0.128, 7.26, 7.203], [5.074, 7.014, 11.33], [7.137, 11.037, 5.769], [10.596, 5.761, 2.22], [8.018, 6.592, 0.784], [8.246, 3.629, 11.392], [8.763, 10.108, 4.038], [5.447, 2.318, 0.902], [5.604, 3.622, 8.899], [3.512, 5.879, 1.63], [2.92, 4.195, 8.279], [6.775, 3.443, 3.154], [6.994, 8.542, 5.391], [10.981, 0.147, 11.286], [7.421, 2.293, 5.619], [8.762, 5.068, 7.994], [6.977, 0.264, 1.513], [1.123, 6.627, 0.583], [4.544, 7.518, 5.582], [8.808, 1.783, 3.566], [6.8, 6.131, 6.371], [9.987, 9.641, 7.351], [9.44, 0.71, 6.491], [4.747, 6.101, 8.667], [0.498, 11.079, 6.349], [2.447, 0.798, 7.633], [6.128, 6.46, 3.832], [9.097, 7.909, 2.79], [0.219, 3.569, 3.835], [10.303, 7.741, 0.376], [10.831, 0.438, 8.666], [8.906, 7.428, 6.908], [0.683, 3.548, 6.942], [1.341, 1.785, 2.187], [1.292, 1.752, 9.957], [10.523, 5.075, 11.016], [10.545, 3.012, 1.348], [10.534, 8.373, 5.013], [8.22, 9.343, 0.789], [3.929, 4.648, 10.726], [5.595, 9.542, 0.058], [4.138, 3.396, 2.818], [7.171, 1.044, 7.931], [4.183, 11.354, 2.352], [6.106, 10.019, 3.444], [7.314, 8.267, 9.893], [2.904, 10.822, 5.286], [4.787, 10.541, 8.298], [2.405, 9.593, 7.65], [10.999, 9.765, 2.666], [9.172, 5.23, 5.345], [1.499, 4.316, 1.648], [3.65, 8.561, 9.796], [3.89, 1.7, 9.686], [6.003, 1.141, 3.792], [10.309, 2.589, 10.145], [3.235, 8.737, 1.034], [2.228, 5.431, 6.021], [2.512, 10.854, 9.89], [1.872, 6.642, 3.258]], "Si": [[7.167, 9.531, 10.901], [9.816, 3.572, 11.391], [7.797, 0.952, 6.506], [6.093, 7.147, 5.271], [3.481, 9.916, 8.919], [4.356, 4.615, 9.065], [2.247, 3.963, 6.735], [7.243, 9.913, 4.585], [9.953, 9.043, 3.617], [11.142, 1.17, 10.091], [7.306, 2.107, 3.946], [5.54, 3.412, 2.026], [8.819, 7.894, 1.142], [5.779, 0.051, 2.519], [8.403, 5.861, 6.637], [2.105, 10.891, 6.648], [4.587, 5.597, 0.491], [10.908, 6.244, 0.75], [0.503, 3.149, 2.319], [10.319, 8.166, 6.665], [1.914, 5.904, 1.839], [10.553, 11.159, 7.251], [4.364, 8.499, 11.323], [2.55, 0.991, 9.271]], "Sr": [[3.696, 9.107, 3.482], [3.09, 2.38, 0.553], [3.024, 1.507, 3.938], [6.744, 1.724, 10.416], [8.133, 5.442, 2.868], [4.89, 1.834, 7.417], [3.041, 7.158, 7.443], [9.352, 0.261, 1.746], [0.908, 9.522, 0.572], [0.151, 5.922, 4.683], [7.206, 5.833, 9.928], [3.908, 5.29, 4.26], [7.066, 9.665, 7.995], [11.097, 5.056, 8.546], [10.141, 2.903, 5.476]]}}, "run_times": ["melt and quench on the learned potential PET-MAD-S 1.6, 6 runs (99 to 102 atoms): 4,950 to 6,303 s each on 4 vCPUs (AMD EPYC).", "r²SCAN+rVV10 relaxation in VASP, 6 runs (99 to 102 atoms): 236 to 818 s each on 16 vCPUs (AMD EPYC, Intel Xeon).", "r²SCAN response to a field in VASP, 4 runs (99 to 102 atoms): 715 to 2,137 s each on 16 vCPUs (AMD EPYC, Intel Xeon).", "r²SCAN response to a field in VASP (again, by damped steps, as the Born charges had missed their sum rule) (99 atoms): 1,037 s on 16 vCPUs (AMD EPYC).", "r²SCAN+rVV10 force constants in VASP, 4 runs (99 to 102 atoms): 512 to 651 s each on 16 vCPUs (AMD EPYC, Intel Xeon).", "r²SCAN+rVV10 elastic constants in VASP, 6 runs (99 to 102 atoms): 709 to 1,229 s each on 16 vCPUs (AMD EPYC, Intel Xeon).", "HSE06 levels in VASP, 4 runs (99 to 102 atoms): 155 to 269 s each on 16 vCPUs (AMD EPYC, Intel Xeon).", "r²SCAN optical spectrum in VASP, 4 runs (99 to 102 atoms): 452 to 898 s each on 16 vCPUs (AMD EPYC, Intel Xeon)."]}